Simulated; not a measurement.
{"title": "Selective deposition: binding and first reactions of RuCp₂ [bis(cyclopentadienyl)ruthenium] on α-cristobalite SiO₂(101) with 4.9 Cl per nm²", "notation": "A star marks what is bound to the surface. Cp is cyclopentadienyl.", "series": [{"series": "Selective deposition: RuCp₂ [bis(cyclopentadienyl)ruthenium] on each surface", "what_changes": "the surface"}, {"series": "Selective deposition: each precursor on α-cristobalite SiO₂(101) with 4.9 Cl per nm²", "what_changes": "the precursor"}], "method": {"slab": "The slab was cut from the bulk crystal, with two sheets of tetrahedra. Its lowest layers are held at the bulk's places, and their cut bonds are capped with H. Its top was annealed with the learned potential PET-MAD-S 1.6, and r²SCAN+rVV10 then chose among several forms. For this record DFT relaxed all but the 40 held atoms of the slab's 104 (Si₃₂H₈O₅₆Cl₈), in a periodic cell of 12.86 by 12.86 Å at 99° (1.63 nm²) that is 30 Å high.", "dft": "Plane-wave PAW DFT, with a cutoff of 540 eV (around which the plane waves fade out), the Γ point alone, Gaussian smearing of 0.01 eV and a dipole correction. Each gas is one molecule in a box, at the same cutoff. Structures were converged on r²SCAN+rVV10's own forces, to 0.03 eV/Å unless a doubt says otherwise, by our optimiser, in which a learned potential only chooses the next point. Each energy is then a single point with a search for lower electronic states, magnetic ones included. The values in HSE06-D3(BJ), optB88-vdW, rev-vdW-DF2 and ωB97M-V are such single points on r²SCAN+rVV10's structures, and not those methods' own minima or saddles.", "search_for_poses": "Poses of the whole molecule were proposed by the learned potential PET-MAD-S 1.6.0 and another learned potential, from 240 starts and by brief heating. DFT relaxed 6 of the lowest. The bound state is the lowest that stayed whole, of those and of the reactions' own starts, and a lower one may exist.", "search_for_reactions": "The sorts of reaction were chosen by rule, from the molecule's groups and the face's sites. Each was searched with the potential PET-MAD (PET-MAD-S 1.6, learned from r²SCAN without spin), with D3(BJ) added, from many docked starts at a few sites of each kind and from the lowest poses, by climbing from half-made bonds and by driving them. A second search with a learned potential proposed further paths. DFT followed the likeliest paths of the likeliest sorts, going by their tops and by how firmly their products are held. A product is its own path's, and a lower one may lie at another site. A saddle has a negative curvature in DFT, and was followed down on both sides. No barrier was searched for between the gas, the bound state and a path's own start. A lower path, or another reaction altogether, may exist.", "warnings": "The optimiser's points go through the program's interface for dynamics, which can warn of a trajectory's energy whenever the search jumps to an unrelated structure. A real change of electronic state at a given structure shows against its single point, and is then listed as a doubt.", "states": "All of these are r²SCAN+rVV10's, unless a key names another method. An atom's number is its place in the cell, and a bonded neighbour is any atom within about 1.3 times the sum of the covalent radii, which at a saddle can be a mere contact. Energies count from the surface before the step, with any arriving gas far away. An imaginary wavenumber is from DFT's curvature along a direction that the optimiser's model gave, so its size is a lower limit. A slab's gap and edges are those of the whole thin slab at its k-points, surface states and underside included, so they aren't the material's own. Where a molecule has no bound empty level, its LUMO is a state of its box. The dipole is the whole cell's, and is positive where its positive end is on top. Lists of vibrations hold the other atoms still, and so can give a smaller imaginary one. Positions are those of the molecule and the atoms that hold it, with the vacuum along +z."}, "known_errors": ["This method's transition states missed our check against measurements: r²SCAN+rVV10 put 18 of 19, mostly of small molecules on silicon and metals, lower against the gas than experiments do, and was off by 0.38 eV on average (76% of their mean size, or 3.7 decades in a rate at 250 °C), and rev-vdW-DF2 by 0.30 eV (59%). A second check judged r²SCAN+rVV10's mean errors by pass marks that we fixed beforehand. Its measurements are mostly of small molecules, and its desorptions mostly of weakly bound ones, near 200 K. The 55 free-energy barriers to desorption from metals were 22% off, mostly too high, which passes, but is no better than guessing one value for all (rev-vdW-DF2 was 30% off, mostly too low, and misses). Without Au and Ag r²SCAN+rVV10's error is 32%, which would miss. The 31 on bare oxides and graphite were 18% off, which passes (rev-vdW-DF2 was 29% off, and misses). The 20 prefactors of desorption were 1.5 decades off, mostly too high, which only just passes, but is no better than guessing one value for all. The 16 free-energy barriers to a first reaction on metals were 26% off, mostly too low, which misses (rev-vdW-DF2 was 26% off, mostly too low, and misses). The 14 free-energy barriers to a layer's decomposition on metals were 51% off, mostly too high, which misses, and is no better than guessing one value for all (rev-vdW-DF2 was 50% off, and misses). The worst was four times too high, in a perfect layer that left its fragments no free site, and 3 more layers gave no value. The 10 chances that a precursor reacts at a collision were 4.2 decades off, too high in 8, which misses, and is no better than guessing one value for all (rev-vdW-DF2 was 4.0 decades off, too high in 8, and misses). About half of those references are our estimates from the dose that saturates a face, whereas the calculation is for its best site. The 12 chances that H₂ or CH₄ reacts at a collision with a metal were 1.6 decades off, too high in 12, which passes (rev-vdW-DF2 was 1.0 decades off, too high in 10, and passes). The 43 full layers' densities were 27% off, which misses. On metals the outcome was right for 42 of 43 molecules that react on heating, and 18 of 27 that leave whole, which misses. Another 5 of its slowest cases hadn't ended. No rate was checked for a precursor of Mo, Ru or Hf, on a native oxide, or for any precursor on a layer.", "In r²SCAN+rVV10, 39 bound states moved by 0.02 eV on average (1% of the binding), and by 0.2 eV at most. The tops of 34 fastest reactions moved by 0.11 eV (11% of the barrier): four were lower by 0.1 to 0.5 eV, and three were higher, the worst by 0.8 and 1.2 eV. Once a slower reaction's top fell by 0.5 eV, which made it the fastest. Both searches share their potentials and their rules for sites, so they can miss the same path.", "Outside the rates, energies are electronic ones, extrapolated to no smearing, with no zero-point, thermal or entropy terms and no spin–orbit coupling. They hold for this slab and coverage, and the slab's size wasn't varied for this case.", "The face is one ideal slab, without steps, defects or impurities other than any that its description names, and it carries one such molecule in each cell.", "These are calculated steps on ideal slabs, and no forecast of whether or where a film grows, even where the methods agree. A rule that we built on such steps called 22 of 50 published cases of selective deposition rightly (44%), where always saying “no selectivity” gets 25."], "binding": {"value": {"quantity": "adsorption energy, which is negative where it binds. With its sign turned it's the barrier to desorption, if none lies in the way of adsorption", "eV": {"r²SCAN+rVV10": -0.5, "HSE06-D3(BJ)": -0.55, "optB88-vdW": -0.63, "rev-vdW-DF2": -0.42, "ωB97M-V": -0.58}, "agreement": "The slab's 5 methods with dispersion agree on the sign, and span 0.21 eV, or 42% of r²SCAN+rVV10's value."}, "relaxed_poses_above_the_lowest_in_r²SCAN+rVV10_eV": "0.00, 0.00, 0.03, 0.04, 0.05, 0.05. These are the relaxations' own energies, before any search for a lower magnetic state.", "held_by": "no bond or hydrogen bond, going by distances", "shortest_distances_Å": {"its H to the face's Si": 3.07}, "states": {"the surface alone": {"bonded_neighbours_Å": {"Si82": "O86 1.61, O80 1.61, O58 1.62, Cl102 2.01", "Cl97": "Si73 2.02"}, "bader_charges_e": {"Si82": 3.3, "Cl97": -0.78}, "gap_eV": {"r²SCAN+rVV10": 6.78, "HSE06-D3(BJ)": 7.74}, "band_edges_from_the_vacuum_eV": {"r²SCAN+rVV10": {"highest_filled": -8.57, "lowest_empty": -1.79}, "HSE06-D3(BJ)": {"highest_filled": -9.26, "lowest_empty": -1.52}}, "dipole_e_Å": -0.64}, "the free molecule": {"bonded_neighbours_Å": {"Ru105": "10 C at 2.18 to 2.18", "C116": "H121 1.08, C120 1.43, C117 1.43, Ru105 2.18", "H121": "C116 1.08"}, "bader_charges_e": {"Ru105": 0.66, "C116": -0.11, "H121": 0.04}, "homo_lumo_gap_eV": {"r²SCAN+rVV10": 4.29, "HSE06-D3(BJ)": 5.16}}, "the bound molecule": {"bonded_neighbours_Å": {"Si82": "O86 1.61, O80 1.62, O58 1.62, Cl102 2.01", "Cl97": "Si73 2.01", "Ru105": "10 C at 2.17 to 2.18", "C116": "H121 1.08, C120 1.43, C117 1.43, Ru105 2.17", "H121": "C116 1.08"}, "bader_charges_e": {"Si82": 3.3, "Cl97": -0.78, "Ru105": 0.67, "C116": -0.12, "H121": 0.04, "sum over the atoms from the gas": 0.01}, "gap_eV": {"r²SCAN+rVV10": 3.13, "HSE06-D3(BJ)": 4.19}, "dipole_e_Å": -0.58}}, "vibrations": {"method": "r²SCAN+rVV10, harmonic, with imaginary wavenumbers written as negative", "moving_atoms": "C10H10Ru", "zero_point_energy_less_the_reactants_eV": 0.02, "wavenumbers_per_cm": [3237, 3237, 3227, 3227, 3225, 3225, 3213, 3212, 3211, 3210, 1434, 1433, 1433, 1431, 1384, 1384, 1363, 1363, 1273, 1272, 1122, 1119, 1073, 1071, 1062, 1061, 1020, 1018, 1008, 1006, 896, 893, 885, 882, 849, 848, 847, 844, 822, 820, 819, 813, 805, 802, 607, 605, 598, 597, 459, 458, 393, 392, 381, 333, 157, 157, 90, 58, 54, 43, 33, 26, 18]}, "positions_Å": "O58 3.73 1.55 11.76; Si73 5.09 7.35 12.31; O80 2.29 3.63 12.37; Si82 3.57 2.75 12.82; O86 4.89 3.69 12.85; Cl97 5.12 8.09 14.18; Cl102 3.30 2.03 14.68; Ru105 2.66 5.05 17.43; C106 1.25 3.39 17.50; C107 0.68 4.51 18.17; C108 1.52 4.83 19.28; C109 2.62 3.91 19.29; C110 2.45 3.02 18.19; H111 0.86 2.91 16.62; H112 -0.23 5.02 17.90; H113 1.36 5.63 19.99; H114 3.42 3.89 20.01; H115 3.11 2.21 17.92; C116 3.12 5.63 15.39; C117 4.33 5.24 16.05; C118 4.53 6.13 17.15; C119 3.45 7.06 17.17; C120 2.58 6.75 16.08; H121 2.69 5.16 14.52; H122 4.98 4.43 15.77; H123 5.36 6.10 17.85; H124 3.32 7.87 17.88; H125 1.67 7.28 15.82"}, "reactions": [{"sort": "scission of its Ru–C₅H₅ bond", "equation": "RuCp₂ → Ru(C₅H₅)* + C₅H₅*, opening one of the face's Si–O bonds (path 1 of 2)", "reacting_bonds": {"where_the_path's_search_began": "with the molecule's Ru brought to an O atom bonded to two Si, and its C to a Si atom bonded to four O, across the bond between those", "bonds_to_form": ["Ru105–O85", "C106–Si61"], "bonds_to_break": ["Ru105–C106", "Ru105–C107", "Ru105–C108", "Ru105–C109", "Ru105–C110", "O85–Si61"]}, "outcome": "Two saddles were found on the path.", "values": [{"quantity": "barrier, from the bound molecule to the highest saddle", "eV": {"r²SCAN+rVV10": 5.95, "HSE06-D3(BJ)": 6.02, "optB88-vdW": 5.72, "rev-vdW-DF2": 5.87, "ωB97M-V": 5.9}, "agreement": "The slab's 5 methods with dispersion span 0.30 eV, or 5% of r²SCAN+rVV10's value."}, {"quantity": "energy of the highest saddle, from the reactants apart", "eV": {"r²SCAN+rVV10": 5.46, "HSE06-D3(BJ)": 5.48, "optB88-vdW": 5.09, "rev-vdW-DF2": 5.45, "ωB97M-V": 5.33}, "agreement": "The slab's 5 methods with dispersion agree on the sign, and span 0.39 eV, or 7% of r²SCAN+rVV10's value."}, {"quantity": "reaction energy with all the products on the surface, from the reactants apart", "eV": {"r²SCAN+rVV10": 4.86, "HSE06-D3(BJ)": 4.86, "optB88-vdW": 4.53, "rev-vdW-DF2": 4.86, "ωB97M-V": 4.77}, "agreement": "The slab's 5 methods with dispersion agree on the sign, and span 0.33 eV, or 7% of r²SCAN+rVV10's value."}], "states": [{"state": "the path's start", "is": "a minimum", "energy_eV": -0.5, "lengths_Å": {"Ru105–O85": 5.26, "C106–Si61": 4.55, "Ru105–C106": 2.18, "Ru105–C107": 2.18, "Ru105–C108": 2.18, "Ru105–C109": 2.18, "Ru105–C110": 2.17, "O85–Si61": 1.61}, "bonded_neighbours_Å": {"Si61": "O85 1.61, O72 1.61, O65 1.62, O45 1.62", "O85": "Si81 1.61, Si61 1.61", "Ru105": "10 C at 2.17 to 2.18", "C106": "H111 1.08, C107 1.43, C110 1.43, Ru105 2.18", "C107": "H112 1.08, C106 1.43, C108 1.43, Ru105 2.18", "C108": "H113 1.08, C109 1.43, C107 1.43, Ru105 2.18", "C109": "H114 1.08, C108 1.43, C110 1.43, Ru105 2.18", "C110": "H115 1.08, C109 1.43, C106 1.43, Ru105 2.17"}, "bader_charges_e": {"Si61": 3.36, "O85": -1.68, "Ru105": 0.68, "C106": -0.11, "C107": -0.11, "C108": -0.11, "C109": -0.11, "C110": -0.12, "sum over the atoms from the gas": 0.01}, "gap_eV": {"r²SCAN+rVV10": 3.13, "HSE06-D3(BJ)": 4.19}, "dipole_e_Å": -0.58}, {"state": "saddle 1", "is": "a saddle", "energy_eV": 2.04, "lengths_Å": {"Ru105–O85": 4.56, "C106–Si61": 4.45, "Ru105–C106": 2.38, "Ru105–C107": 2.97, "Ru105–C108": 3.02, "Ru105–C109": 2.48, "Ru105–C110": 2.17, "O85–Si61": 1.61}, "angles_deg": {"C106–Ru105–O85": 50, "C107–Ru105–O85": 79, "C108–Ru105–O85": 92, "C109–Ru105–O85": 81, "C110–Ru105–O85": 46, "Si61–O85–Ru105": 143, "Ru105–C106–Si61": 117, "O85–Si61–C106": 47}, "imaginary_wavenumber_per_cm": 49, "bonded_neighbours_Å": {"Si61": "O72 1.61, O85 1.61, O65 1.62, O45 1.62", "O85": "Si81 1.61, Si61 1.61", "Ru105": "8 C at 2.08 to 2.48", "C106": "H111 1.08, C110 1.43, C107 1.45, Ru105 2.38", "C107": "H112 1.08, C108 1.38, C106 1.45", "C108": "H113 1.08, C107 1.38, C109 1.44", "C109": "H114 1.08, C110 1.42, C108 1.44, Ru105 2.48", "C110": "H115 1.08, C109 1.42, C106 1.43, Ru105 2.17"}, "bader_charges_e": {"Si61": 3.36, "O85": -1.68, "Ru105": 0.68, "C106": -0.16, "C107": -0.05, "C108": -0.05, "C109": -0.11, "C110": -0.2, "sum over the atoms from the gas": 0.02}, "gap_eV": {"r²SCAN+rVV10": 1.93, "HSE06-D3(BJ)": 2.97}, "dipole_e_Å": -0.53}, {"state": "intermediate 1", "is": "a minimum", "energy_eV": 1.88, "lengths_Å": {"Ru105–O85": 4.32, "C106–Si61": 4.45, "Ru105–C106": 2.31, "Ru105–C107": 3.13, "Ru105–C108": 3.51, "Ru105–C109": 3.09, "Ru105–C110": 2.28, "O85–Si61": 1.61}, "other_bonds_since_the_reactants": "Cl101–Ru105 formed"}, {"state": "saddle 2", "is": "a saddle", "energy_eV": 5.46, "lengths_Å": {"Ru105–O85": 2.25, "C106–Si61": 1.94, "Ru105–C106": 3.22, "Ru105–C107": 3.97, "Ru105–C108": 4.34, "Ru105–C109": 4.07, "Ru105–C110": 3.42, "O85–Si61": 2.44}, "angles_deg": {"C106–Ru105–O85": 52, "C107–Ru105–O85": 72, "C108–Ru105–O85": 83, "C109–Ru105–O85": 78, "C110–Ru105–O85": 60, "Si61–O85–Ru105": 123, "Ru105–C106–Si61": 104, "O85–Si61–C106": 70}, "imaginary_wavenumber_per_cm": 77, "bonded_neighbours_Å": {"Si61": "O65 1.64, O72 1.67, O45 1.70, C106 1.94", "O85": "Si81 1.57, Ru105 2.25", "Ru105": "C119 2.09, C118 2.11, C117 2.11, C116 2.13, C120 2.14, O85 2.25, Cl101 2.43", "C106": "H111 1.11, C110 1.49, C107 1.49, Si61 1.94", "C107": "H112 1.08, C108 1.35, C106 1.49", "C108": "H113 1.08, C107 1.35, C109 1.44", "C109": "H114 1.08, C110 1.36, C108 1.44", "C110": "H115 1.08, C109 1.36, C106 1.49"}, "bader_charges_e": {"Si61": 3.19, "O85": -1.52, "Ru105": 0.76, "C106": -0.72, "C107": -0.06, "C108": -0.04, "C109": -0.04, "C110": -0.07, "sum over the atoms from the gas": 0.01}, "gap_eV": {"r²SCAN+rVV10": 2.18, "HSE06-D3(BJ)": 3.25}, "dipole_e_Å": 0.14, "other_bonds_since_the_reactants": "Cl101–Ru105 formed"}, {"state": "the path's end", "is": "a minimum", "energy_eV": 4.86, "lengths_Å": {"Ru105–O85": 2.03, "C106–Si61": 1.83, "Ru105–C106": 4.4, "Ru105–C107": 4.23, "Ru105–C108": 4.23, "Ru105–C109": 4.35, "Ru105–C110": 4.41, "O85–Si61": 4.31}, "bonded_neighbours_Å": {"Si61": "O65 1.62, O72 1.63, O45 1.64, C106 1.83", "O85": "Si81 1.57, Ru105 2.03", "Ru105": "O85 2.03, C120 2.09, C117 2.10, C116 2.10, C119 2.11, C118 2.15, Cl101 2.42", "C106": "H111 1.09, C110 1.48, C107 1.48, Si61 1.83", "C107": "H112 1.08, C108 1.35, C106 1.48", "C108": "H113 1.08, C107 1.35, C109 1.45", "C109": "H114 1.08, C110 1.35, C108 1.45", "C110": "H115 1.07, C109 1.35, C106 1.48"}, "bader_charges_e": {"Si61": 3.25, "O85": -1.47, "Ru105": 0.83, "C106": -0.76, "C107": -0.04, "C108": -0.03, "C109": -0.03, "C110": -0.06, "sum over the atoms from the gas": -0.06}, "gap_eV": {"r²SCAN+rVV10": 2.48, "HSE06-D3(BJ)": 3.78}, "dipole_e_Å": -0.19, "other_bonds_since_the_reactants": "Cl101–Ru105 formed"}], "vibrations_at_its_top": {"method": "r²SCAN+rVV10, harmonic, with imaginary wavenumbers written as negative", "moving_atoms": "C10H10ClO2RuSi2", "zero_point_energy_less_the_reactants_eV": -0.02, "wavenumbers_per_cm": [3259, 3257, 3256, 3247, 3238, 3235, 3214, 3194, 3176, 2740, 1583, 1480, 1436, 1424, 1411, 1380, 1379, 1305, 1267, 1154, 1145, 1130, 1100, 1089, 1072, 1064, 1062, 1038, 1025, 1006, 998, 983, 938, 935, 933, 929, 913, 877, 873, 865, 853, 835, 829, 828, 774, 726, 693, 672, 647, 620, 587, 583, 574, 563, 541, 457, 450, 440, 417, 383, 364, 344, 296, 250, 226, 209, 200, 188, 160, 150, 132, 114, 104, 95, 83, 74, 3, -44]}, "positions_Å": {"saddle 2": "O45 8.93 1.22 10.51; Si61 9.58 1.65 12.01; O65 11.02 0.87 12.10; O72 9.92 3.25 11.71; Si81 7.11 -0.89 12.65; O85 8.58 -0.39 12.90; Cl101 6.52 -1.59 14.55; Ru105 8.83 -1.04 15.05; C106 9.01 1.93 13.84; C107 9.78 2.80 14.78; C108 8.95 3.23 15.76; C109 7.60 2.81 15.46; C110 7.61 2.07 14.33; H111 9.35 0.95 14.24; H112 10.84 2.96 14.73; H113 9.24 3.83 16.62; H114 6.73 3.05 16.05; H115 6.75 1.62 13.87; C116 10.71 -1.48 15.96; C117 9.65 -2.22 16.59; C118 8.72 -1.29 17.14; C119 9.18 0.03 16.81; C120 10.43 -0.10 16.11; H121 11.57 -1.90 15.45; H122 9.56 -3.30 16.63; H123 7.80 -1.54 17.63; H124 8.67 0.95 17.03; H125 11.02 0.72 15.74", "the path's end": "O45 8.98 1.17 10.38; Si61 9.82 1.49 11.76; O65 11.29 0.82 11.61; O72 9.98 3.10 11.95; Si81 6.55 -1.55 13.19; O85 7.64 -1.24 14.27; Cl101 5.39 -2.70 14.62; Ru105 7.22 -2.07 16.07; C106 9.00 0.76 13.22; C107 9.78 0.89 14.47; C108 9.09 1.66 15.35; C109 7.83 2.03 14.75; C110 7.74 1.49 13.52; H111 8.89 -0.29 12.95; H112 10.73 0.41 14.65; H113 9.42 1.94 16.34; H114 7.07 2.65 15.22; H115 6.93 1.59 12.83; C116 8.94 -1.94 17.27; C117 8.33 -3.23 17.42; C118 7.02 -3.05 17.97; C119 6.79 -1.65 18.10; C120 7.99 -0.96 17.67; H121 9.93 -1.75 16.87; H122 8.77 -4.18 17.16; H123 6.31 -3.83 18.18; H124 5.88 -1.18 18.43; H125 8.12 0.11 17.63"}}, {"sort": "scission of its Ru–C₅H₅ bond", "equation": "RuCp₂ → Ru(C₅H₅)* + C₅H₅*, opening one of the face's Si–O bonds (path 2 of 2)", "reacting_bonds": {"where_the_path's_search_began": "with the molecule's Ru brought to an O atom bonded to two Si, and its C to a Si atom bonded to one Cl and three O, across the bond between those", "bonds_to_form": ["Ru105–O65", "C106–Si76"], "bonds_to_break": ["Ru105–C106", "Ru105–C107", "Ru105–C108", "Ru105–C109", "Ru105–C110", "O65–Si76"]}, "outcome": "Two saddles were found on the path.", "doubts": ["Some of these results are doubtful; see the notes after them."], "values": [{"quantity": "barrier, from the bound molecule to the highest saddle", "eV": {"r²SCAN+rVV10": 5.89, "HSE06-D3(BJ)": 5.91, "optB88-vdW": 5.69, "rev-vdW-DF2": 5.83, "ωB97M-V": 5.83}, "agreement": "The slab's 5 methods with dispersion span 0.22 eV, or 4% of r²SCAN+rVV10's value."}, {"quantity": "energy of the highest saddle, from the reactants apart", "eV": {"r²SCAN+rVV10": 5.39, "HSE06-D3(BJ)": 5.37, "optB88-vdW": 5.07, "rev-vdW-DF2": 5.41, "ωB97M-V": 5.25}, "agreement": "The slab's 5 methods with dispersion agree on the sign, and span 0.34 eV, or 6% of r²SCAN+rVV10's value."}, {"quantity": "reaction energy with all the products on the surface, from the reactants apart", "eV": {"r²SCAN+rVV10": 5.3, "HSE06-D3(BJ)": 5.23, "optB88-vdW": 4.99, "rev-vdW-DF2": 5.33, "ωB97M-V": 5.16}, "agreement": "The slab's 5 methods with dispersion agree on the sign, and span 0.34 eV, or 6% of r²SCAN+rVV10's value."}], "notes": ["Where two minima follow each other on the path, the saddle between them wasn't located. They can differ in conformation or in bonding."], "states": [{"state": "saddle 2", "is": "a saddle", "energy_eV": 5.39, "lengths_Å": {"Ru105–O65": 2.25, "C106–Si76": 1.88, "Ru105–C106": 3.77, "Ru105–C107": 3.21, "Ru105–C108": 2.92, "Ru105–C109": 3.35, "Ru105–C110": 3.79, "O65–Si76": 3.23}, "angles_deg": {"C106–Ru105–O65": 87, "C107–Ru105–O65": 86, "C108–Ru105–O65": 110, "C109–Ru105–O65": 124, "C110–Ru105–O65": 108, "Si76–O65–Ru105": 80, "Ru105–C106–Si76": 70, "O65–Si76–C106": 111}, "imaginary_wavenumber_per_cm": 50, "bonded_neighbours_Å": {"O65": "Si61 1.58, Ru105 2.25", "Si76": "O70 1.62, O52 1.62, C106 1.88, Cl100 2.08", "Ru105": "C116 2.09, C120 2.11, C117 2.13, C119 2.14, C118 2.14, O65 2.25, Cl100 2.44", "C106": "H111 1.09, C110 1.49, C107 1.50, Si76 1.88", "C107": "H112 1.08, C108 1.36, C106 1.50", "C108": "H113 1.08, C107 1.36, C109 1.45", "C109": "H114 1.08, C110 1.35, C108 1.45", "C110": "H115 1.08, C109 1.35, C106 1.49"}, "bader_charges_e": {"O65": -1.53, "Si76": 3.15, "Ru105": 0.8, "C106": -0.74, "C107": -0.1, "C108": -0.05, "C109": -0.03, "C110": -0.03, "sum over the atoms from the gas": 0.02}, "gap_eV": {"r²SCAN+rVV10": 2.42, "HSE06-D3(BJ)": 3.67}, "dipole_e_Å": 0.06, "other_bonds_since_the_reactants": "Cl100–Ru105 formed"}, {"state": "the path's end", "is": "a minimum", "energy_eV": 5.3, "lengths_Å": {"Ru105–O65": 2.13, "C106–Si76": 1.87, "Ru105–C106": 4.01, "Ru105–C107": 3.79, "Ru105–C108": 3.8, "Ru105–C109": 3.94, "Ru105–C110": 4.03, "O65–Si76": 3.4}, "bonded_neighbours_Å": {"O65": "Si61 1.58, Ru105 2.13", "Si76": "O70 1.61, O52 1.62, C106 1.87, Cl100 2.08", "Ru105": "C116 2.09, C120 2.11, C118 2.13, C117 2.13, C119 2.14, O65 2.13, Cl100 2.40", "C106": "H111 1.10, C110 1.50, C107 1.50, Si76 1.87", "C107": "H112 1.08, C108 1.35, C106 1.50", "C108": "H113 1.08, C107 1.35, C109 1.45", "C109": "H114 1.08, C110 1.35, C108 1.45", "C110": "H115 1.08, C109 1.35, C106 1.50"}, "bader_charges_e": {"O65": -1.52, "Si76": 3.16, "Ru105": 0.8, "C106": -0.76, "C107": -0.06, "C108": -0.03, "C109": -0.03, "C110": -0.03, "sum over the atoms from the gas": 0.0}, "gap_eV": {"r²SCAN+rVV10": 2.13, "HSE06-D3(BJ)": 3.45}, "dipole_e_Å": -0.04, "other_bonds_since_the_reactants": "Cl100–Ru105 formed"}], "notes_on_the_results": {"doubts": ["By intermediate 2, Si76–Cl100 parted too. The energies include that."]}}], "rates": {"about": "Rates are by transition-state theory, from each named method's energies on r²SCAN+rVV10's structures, with a value for each temperature. The spread is the range of the methods' logarithms. rev-vdW-DF2 and optB88-vdW are close kin, so their agreement shows little. Gases are ideal, with their translation, rigid rotation, symmetry number and spin. Calculated vibrations are r²SCAN+rVV10's harmonic ones, of the whole molecule and of the surface's light atoms that it engages. A small imaginary one counts as real, and any under 50 cm⁻¹ is raised to that. Estimated vibrations come from a rule of ours, which turns a gas's rigid motions into soft vibrations and is fitted to calculated ones, so their prefactors are only typical ones. On 919 calculated states, most of them outside that fit, it misses the free energy's thermal part by 12% on average (about 13-fold in a rate at 280 °C), and by far more with bulky ligands, so it's shifted to match a like calculated state where there is one. Every site is taken to cover 0.2 nm², to match the calculated one, to ignore its neighbours and to trap each molecule that strikes it while it's empty. Desorption follows from that by detailed balance. “At once” marks a constant over kT/h, about 10¹³ s⁻¹, where this theory fails and no spread is given. A reaction's rate is how fast an unreacted site is converted for good, if that were its only reaction. A product can fall back until its by-product leaves, or until a further step uses it up, which is assumed to take a second. Only the time that a site spends unreacted is counted, so a rate can exceed that step's. The rate includes the wait for a molecule, so it can't exceed the collisions, and methods that all reach that limit may still differ on the barrier. Tunnelling, other conformers and a weakly bound molecule's free gliding are left out, so the spread isn't the whole error. These are single steps on an ideal face, and not rates of growth.", "celsius": [150, 250, 350, 450], "gas_pressure_Pa": 10, "log10_collisions_with_a_site_per_second": [4.2, 4.2, 4.1, 4.1], "the_whole_molecule": {"vibrations": "calculated", "entropy_of_adsorption_J_per_mol_K_at_250_C_and_1_bar": -159, "desorption": {"log10_prefactor_per_second_at_250_C": 16.3, "arrhenius_activation_energy_eV_at_250_C": {"r²SCAN+rVV10": 0.38, "optB88-vdW": 0.51, "HSE06-D3(BJ)": 0.43, "ωB97M-V": 0.46}, "log10_rate_constant_per_second": {"r²SCAN+rVV10": [11.7, 12.6, "at once", "at once"], "rev-vdW-DF2": [12.6, "at once", "at once", "at once"], "optB88-vdW": [10.1, 11.3, 12.1, 12.7], "HSE06-D3(BJ)": [11.1, 12.1, 12.8, "at once"], "ωB97M-V": [10.7, 11.8, 12.5, 13.0], "spread": [2.5, null, null, null]}}, "log10_share_of_sites_taken_if_it_did_not_react": {"r²SCAN+rVV10": [-7.5, -8.4, -9.0, -9.4], "rev-vdW-DF2": [-8.3, -9.1, -9.6, -10.0], "optB88-vdW": [-5.9, -7.2, -8.0, -8.5], "HSE06-D3(BJ)": [-6.9, -7.9, -8.6, -9.1], "ωB97M-V": [-6.5, -7.6, -8.4, -8.9], "spread": [2.4, 1.9, 1.6, 1.5]}}, "reactions": [{"equation": "RuCp₂ → Ru(C₅H₅)* + C₅H₅*, opening one of the face's Si–O bonds (path 1 of 2)", "note": "By r²SCAN+rVV10 at 150 °C its product mostly falls back, so its rate rests on the assumed further step, and would be higher if that is quicker.", "vibrations": "calculated", "over_its_transition_state_from_the_bound_molecule": {"log10_prefactor_per_second_at_250_C": 11.6, "arrhenius_activation_energy_eV_at_250_C": {"r²SCAN+rVV10": 5.92, "rev-vdW-DF2": 5.84, "optB88-vdW": 5.69, "HSE06-D3(BJ)": 5.99, "ωB97M-V": 5.87}, "log10_rate_constant_per_second": {"r²SCAN+rVV10": [-58.9, -45.5, -36.3, -29.7], "rev-vdW-DF2": [-58.0, -44.7, -35.6, -29.1], "optB88-vdW": [-56.2, -43.2, -34.4, -28.1], "HSE06-D3(BJ)": [-59.8, -46.1, -36.9, -30.2], "ωB97M-V": [-58.3, -45.0, -35.9, -29.3], "spread": [3.6, 2.9, 2.5, 2.1]}}, "log10_reverse_rate_constant_per_second": {"r²SCAN+rVV10": [4.7, 6.0, 6.9, 7.6], "rev-vdW-DF2": [4.9, 6.2, 7.0, 7.7], "optB88-vdW": [5.2, 6.4, 7.2, 7.8], "HSE06-D3(BJ)": [4.5, 5.9, 6.8, 7.5], "ωB97M-V": [5.3, 6.5, 7.3, 7.9], "spread": [0.8, 0.6, 0.5, 0.4]}, "log10_rate_of_first_reaching_its_product_per_site_per_second": {"r²SCAN+rVV10": [-66.4, -53.9, -45.3, -39.1], "rev-vdW-DF2": [-66.3, -53.8, -45.3, -39.1], "optB88-vdW": [-62.1, -50.4, -42.4, -36.6], "HSE06-D3(BJ)": [-66.7, -54.1, -45.5, -39.3], "ωB97M-V": [-64.8, -52.6, -44.3, -38.2], "spread": [4.6, 3.7, 3.1, 2.7]}, "log10_rate_per_site_per_second_if_it_were_the_only_reaction": {"r²SCAN+rVV10": [-71.1, -59.9, -52.2, -46.7], "rev-vdW-DF2": [-71.2, -60.0, -52.3, -46.7], "optB88-vdW": [-67.2, -56.7, -49.6, -44.4], "HSE06-D3(BJ)": [-71.2, -60.0, -52.3, -46.7], "ωB97M-V": [-70.1, -59.1, -51.6, -46.1], "spread": [4.0, 3.3, 2.7, 2.3]}}, {"equation": "RuCp₂ → Ru(C₅H₅)* + C₅H₅*, opening one of the face's Si–O bonds (path 2 of 2)", "note": "By r²SCAN+rVV10 at 150 °C its product mostly falls back, so its rate rests on the assumed further step, and would be higher if that is quicker.", "vibrations": "calculated and estimated", "over_its_transition_state_from_the_bound_molecule": {"log10_prefactor_per_second_at_250_C": 11.6, "log10_rate_constant_per_second": {"r²SCAN+rVV10": [-58.2, -44.9, -35.8, -29.2], "rev-vdW-DF2": [-57.5, -44.3, -35.3, -28.8], "optB88-vdW": [-55.9, -43.0, -34.2, -27.9], "HSE06-D3(BJ)": [-58.5, -45.1, -36.0, -29.4], "ωB97M-V": [-57.5, -44.3, -35.3, -28.8], "spread": [2.6, 2.1, 1.8, 1.5]}}, "log10_rate_per_site_per_second_if_it_were_the_only_reaction": {"r²SCAN+rVV10": [-76.4, -64.2, -55.8, -49.8], "rev-vdW-DF2": [-76.8, -64.5, -56.1, -50.0], "optB88-vdW": [-72.7, -61.1, -53.3, -47.6], "HSE06-D3(BJ)": [-75.5, -63.4, -55.2, -49.3], "ωB97M-V": [-74.8, -62.8, -54.7, -48.8], "spread": [4.1, 3.4, 2.8, 2.4]}}]}, "run_times": ["placing of the adsorbate's starts, by geometry alone: 5 s on 4 vCPUs (Intel Xeon).", "relaxations with a learned potential, and not DFT, 2 runs (125 atoms): 1 to 46 s each on one shared H100.", "anneals by molecular dynamics, and relaxations with a learned potential, and not DFT, 3 runs (125 atoms): 32 to 49 s each on one shared H100.", "search for poses with the learned potential PET-MAD-S 1.6.0 and D3 (125 atoms): 1,681 s on 16 vCPUs (AMD EPYC).", "r²SCAN+rVV10 relaxation, with the learned potential PET-MAD choosing the steps, 10 runs (104 to 125 atoms): 42 to 217 s each on 16 vCPUs (AMD EPYC, Intel Xeon).", "r²SCAN+rVV10 single point, with a search for lower electronic states, 16 runs (104 to 125 atoms): 58 to 525 s each on 16 vCPUs (AMD EPYC, Intel Xeon).", "r²SCAN+rVV10 relaxation of a molecule in the DFT code, with the learned potential PET-MAD choosing the steps (21 atoms): 28 s on 8 vCPUs (AMD EPYC).", "r²SCAN+rVV10 single point of a molecule in the DFT code, with a search for lower electronic states (21 atoms): 63 s on 8 vCPUs (AMD EPYC).", "search for the step's paths with the learned potential PET-MAD and D3(BJ) (125 atoms): 9,771 s on 16 vCPUs (Intel Xeon).", "first guesses at the step's saddles with the learned potential PET-MAD and D3(BJ) (125 atoms): 367 s on 16 vCPUs (Intel Xeon).", "searches for saddles and their ends with a learned potential, and not DFT, 3 runs (125 atoms): 24 to 665 s each on one shared H100.", "turning groups about their bonds, with no energies: 2 s on 4 vCPUs (Intel Xeon).", "checks of the proposed structures with the learned potential PET-MAD and D3(BJ) (125 atoms): 358 s on 8 vCPUs (AMD EPYC).", "r²SCAN+rVV10 search for saddles and their ends in the DFT code, with the learned potential PET-MAD choosing the steps, 2 runs (125 atoms): 1,162 to 8,184 s each on 32 vCPUs (Intel Xeon).", "rev-vdW-DF2 single point of a molecule in the DFT code, with a search for lower electronic states (21 atoms): 24 s on 8 vCPUs (AMD EPYC).", "optB88-vdW single point of a molecule in the DFT code, with a search for lower electronic states (21 atoms): 28 s on 8 vCPUs (AMD EPYC).", "HSE06-D3(BJ) single point of a molecule in the DFT code, with a search for lower electronic states (21 atoms): 12 s on one H200.", "ωB97M-V single point of a molecule in the DFT code, with a search for lower electronic states (21 atoms): 16 s on one H200.", "rev-vdW-DF2 single point, with a search for lower electronic states, 2 runs (104 to 125 atoms): 49 to 64 s each on 16 vCPUs (AMD EPYC).", "optB88-vdW single point, with a search for lower electronic states, 2 runs (104 to 125 atoms): 42 to 79 s each on 16 vCPUs (AMD EPYC).", "HSE06-D3(BJ) single point, with a search for lower electronic states, 2 runs (104 to 125 atoms): 208 to 213 s each on 16 vCPUs (AMD EPYC).", "ωB97M-V single point, with a search for lower electronic states, 2 runs (104 to 125 atoms): 459 to 1,908 s each on 16 vCPUs (AMD EPYC, Intel Xeon).", "rev-vdW-DF2 single points on 4 structures in the DFT code, with a search for lower electronic states, 2 runs (125 atoms): 208 to 476 s each on 16 vCPUs (AMD EPYC, Intel Xeon).", "optB88-vdW single points on 4 structures in the DFT code, with a search for lower electronic states, 2 runs (125 atoms): 449 to 865 s each on 16 vCPUs (Intel Xeon).", "HSE06-D3(BJ) single points on 4 structures in the DFT code, with a search for lower electronic states, 2 runs (125 atoms): 1,336 to 3,061 s each on 16 vCPUs (AMD EPYC, Intel Xeon).", "a run of the DFT code that needed more memory, 2 runs (125 atoms): 1,410 to 11,331 s each on 16 vCPUs (Intel Xeon).", "ωB97M-V single points on 4 structures in the DFT code, with a search for lower electronic states, 2 runs (125 atoms): 2,693 to 2,823 s each on 32 vCPUs (AMD EPYC).", "r²SCAN+rVV10 search for saddles and their ends in the DFT code, with the learned potential PET-MAD choosing the steps, 2 runs (125 atoms): 1,995 to 2,005 s each on 16 vCPUs (Intel Xeon).", "r²SCAN+rVV10 force constants by finite differences in the DFT code, 8 runs (104 to 125 atoms): 310 to 3,021 s each on 16 vCPUs (AMD EPYC, Intel Xeon).", "r²SCAN+rVV10 force constants by finite differences in the DFT code (21 atoms): 819 s on 8 vCPUs (AMD EPYC)."]}